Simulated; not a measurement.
{"formula": "ZnMnSnF6", "space_group": "P-31c", "property": "band gap", "method": {"name": "HSE06, without phonons or spin–orbit coupling, but for the values that name the coupling", "program": "dft", "known_error": "We have no test on such salts of divalent manganese, and in our tests on ten ionic halides without moments, to which it gave 4 to 6 eV, HSE06 was 1.1 to 2.6 eV narrower than the measured band gap."}, "notes": ["The least direct gap is taken within one spin.", "HSE06's band edges were sought on its k-mesh, at points where the ground state's bands lie at or near their edges, and where its own levels pointed to a narrower gap. So a place that symmetry doesn't fix is usually taken from those bands, and is only rough.", "Excitations within a partly filled d shell can absorb light far below this gap.", "That is with the moments along c, and is only an estimate, since a magnet's band edges may be other states in the two methods.", "Coordinates of k are in the reciprocal axes of the conventional cell.", "The remaining notes are on the crystal's structure and ground state.", "r²SCAN+U can choose the wrong magnetic order, or give one to a crystal that really has none."], "caution": "The crystal's structure or ground state is in some doubt; see the notes after the results.", "structure": {"cell": {"a": 5.462, "c": 10.104}, "sites": [["Zn", "2c", "1/3", "2/3", 0.25], ["Mn", "2d", "2/3", "1/3", 0.25], ["Sn", "2b", 0, 0, 0], ["F", "12i", 0.0118, 0.3645, 0.1401]], "relaxed_in": "r²SCAN+U (U = 1.7 eV on Mn)", "starting_structure": "a calculated one from the Alexandria database"}, "values": {"band_gap_eV": 4.1, "gap_type": "indirect", "valence_top_at": "near k = (0.66, −0.31, 0.48)", "conduction_bottom_at": "Γ", "least_direct_gap_eV": 4.79, "least_direct_gap_at": "Γ", "band_gap_with_spin_orbit_eV": 4.07, "sizes_of_the_largest_moments_within_atomic_spheres_μB": {"Mn": 4.28}}, "ground_state": {"method": "r²SCAN+U", "program": "dft", "energy_above_hull_meV_per_atom": 58, "band_gap_eV": 3.12, "band_gap_with_spin_orbit_eV": 3.09, "magnetic_order": "ferromagnetic", "kind_of_order_is_decided_in_this_method": false}, "notes_on_the_results": {"notes": ["Both edges belong to the majority spin.", "The gap with spin–orbit coupling is HSE06's, less the 0.03 eV that the coupling takes from the gap in r²SCAN+U on this structure.", "The remaining notes are on the crystal's structure and ground state.", "The magnetic order is undecided, since the lowest states are too close to rank with confidence.", "The gap depends on the order: in r²SCAN+U and on the same k-points, another state, with opposed spins and no net moment, has a gap that is 0.27 eV wider."]}, "run_times": {"this_property": ["HSE06 single point with band energies (18 atoms, 32 k-points, bands at 1 k-point, spin-polarised): 56 s on 16 vCPUs (AMD EPYC)."]}}